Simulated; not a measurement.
{"property": "adsorption energy", "adsorbate": "Ru(EtCp)(dmpd)", "adsorbate_name": "(2,4-dimethylpentadienyl)(ethylcyclopentadienyl)ruthenium", "adsorbate_formula": "C14H20Ru", "surface": "W(110), with half a layer of O in threefold hollows (2×1)", "series": ["Adsorption of compounds of Ru on W(110), with half a layer of O in threefold hollows (2×1), changing the ligands", "Adsorption of Ru(EtCp)(dmpd) on metals with adsorbed O, changing the metal, with its usual cover of O"], "definition": "The energy of the slab with one adsorbate, less those of the relaxed clean slab and the free adsorbate, so that a negative one means binding. It has no zero-point, thermal or spin–orbit term.", "method": "Plane-wave PAW DFT, with a dipole correction and Gaussian smearing of 0.2 eV, extrapolated to none. r²SCAN+rVV10 relaxed the slabs at a cutoff of 570 eV with a Γ-centred 3×3 mesh. rev-vdW-DF2 and vdW-DF2 each relaxed the lowest structure and its references again, with no search of its own (so a looser form may be lower in it) and with the slab scaled to its own lattice, at 510 eV (570 for vdW-DF2). The free adsorbate is in a box, at Γ with 0.01 eV of smearing, relaxed from a conformer that the learned potential OrbMol chose. The DFT code's cutoffs are the middle of a smooth edge, and its single points have its search for lower electronic states. The slab's runs have no spin, and that with the adsorbate was tested for a magnetic state.", "slab": "The slab was cut from the bulk crystal, with 4 atomic layers. The lowest 2 are held at the bulk's places. Its cell has 64 W and 8 O, and one adsorbate on one side, which is 0.88 per nm².", "search": "The learned potential PET-MAD with D3 and another learned potential proposed poses from 240 starts and 48 further moves. DFT took a few steps in 14 trials, and went on to relax 3. The search was for the whole molecule, and didn't look for its reactions, whose products may lie much lower. A further search with PET-MAD, from 80 more starts, let the molecule's ligands slip on its metal, and DFT's trials include its best whole poses. Starts were put in contact, so a barrier may lie between the gas and a structure here.", "known_errors": "This sort of face wasn't checked against measurements. On others r²SCAN+rVV10 mostly bound small adsorbates too strongly, with mean errors of 23% for atoms, radicals and CO on bare metals, 31% for other molecules there and 41% on bare conducting compounds. Against the RPA on its own structures, on Cu, Ru, Mo and TiN, r²SCAN+rVV10 bound molecules more strongly by 0.42 eV on average (44%, in 38 cases), and atoms and radicals by 0.45 eV (12%, in 17). rev-vdW-DF2 did so by 21% and 13%. In 70 random cases, two searches that were at least as thorough as this one differed by over 0.05 eV in five (by up to 1.2 eV, or about 50%), and in a sixth only one of them found a minimum with the molecule whole. So a lower structure is missed in a few per cent or more. In 25 cases, 1.3 to 2 times the area moved the energy by 0.02 eV on average (1%), and 0.19 at most. On ten metallic faces two more held layers moved CO's and O's energies by 0.06 eV on average (2%), and by 0.13 at most.", "adsorption_energy_eV": {"r²SCAN+rVV10": -1.19, "rev-vdW-DF2": -1.0, "vdW-DF2": -0.89}, "agreement": "The 3 functionals agree on the sign. They span 0.30 eV, or 25% of r²SCAN+rVV10's value.", "log10_of_the_desorption_rate_per_s": {"about": "Only an estimate, which takes the binding energy for the barrier. Its prefactor of 1e16 per second is assumed, and could be off by two or three powers of ten. Each 0.1 eV of error in the energy is about another, and r²SCAN+rVV10 mostly binds too strongly, so the true rate is probably higher, and may lie outside the range. A reaction may come first.", "150 °C": {"r²SCAN+rVV10": 2, "range_over_the_functionals": [2, 5]}, "300 °C": {"r²SCAN+rVV10": 6, "range_over_the_functionals": [6, 8]}}, "in_r²SCAN+rVV10": {"geometry": {"about": "A bond here is a distance within 0.4 Å of the sum of two covalent radii, or 0.3 Å with H, and a partial one within about 0.7 Å.", "binding": "Its H is near enough to the surface's W for a long or partial bond.", "bonds_to_the_surface": {"adsorbate H (which had bonds to 1 C) to surface W (which had 1 O among its neighbours)": {"ang": [2.32], "bond_index_ICOBI": [0.04]}}, "height_of_its_lowest_C_over_the_outermost_O_ang": 1.95, "its_most_changed_bonds_free_and_adsorbed_ang": {"Ru–C": [[2.176, 2.25], [2.251, 2.18], [2.242, 2.186], [2.155, 2.119]], "C–H": [[1.081, 1.1], [1.081, 1.096], [1.097, 1.094], [1.091, 1.093]], "C–C": [[1.436, 1.424], [1.428, 1.44], [1.523, 1.53], [1.422, 1.428]]}, "largest_move_in_the_slab_but_for_H_ang": {"O": 0.05}, "shortest_distance_to_its_periodic_images_ang": 2.66}, "parts_of_the_energy_eV": {"straining_the_slab": 0.03, "straining_the_adsorbate": 0.14, "between_its_periodic_images_without_the_slab": -0.06, "joining_the_two_in_those_shapes": -1.3}, "rVV10's_term_within_the_whole_eV": -0.88, "bader_charges_e": {"net_on_the_adsorbate's_atoms": 0.16, "at_its_closest_bonds_before_and_after": {"adsorbate H (which had bonds to 1 C)": [0.01, -0.05], "surface W (which had 1 O among its neighbours)": [0.38, 0.4]}}, "dipole_of_the_free_adsorbate_debye": 1.55, "work_function_clean_and_covered_eV": [5.13, 3.84], "d_band_centre_of_the_clean_site_from_the_fermi_level_eV": {"W": -0.18}, "other_relaxed_structures": [{"binding": "No atom of it is within bonding distance of the surface, and it has no ordinary hydrogen bond.", "energy_from_the_same_zero_eV": -1.07}], "structure": {"about": "In Å, from the slab's nearest atom, with z along the outward normal.", "cell_ang": [[10.951, 0.0, 0.0], [-3.65, 10.325, 0.0], [0.0, 0.0, 32.0]], "adsorbate": ["Ru -0.62 1.06 4.73", "C 0.81 2.53 5.55", "C 1.51 1.34 5.16", "C 2.61 1.24 4.16", "C 4.00 1.40 4.79", "C 0.98 0.28 5.99", "C -0.01 0.82 6.86", "C -0.11 2.22 6.59", "H 0.95 3.49 5.09", "H 2.55 0.27 3.65", "H 2.46 1.99 3.39", "H 4.19 0.64 5.54", "H 4.10 2.38 5.26", "H 4.77 1.32 4.02", "H 1.30 -0.75 5.94", "H -0.57 0.28 7.60", "H -0.77 2.91 7.08", "C -0.59 -0.40 3.20", "C -1.78 -0.61 3.95", "C -2.04 -1.94 4.61", "C -2.68 0.46 4.20", "C -2.49 1.84 3.90", "C -3.42 2.84 4.50", "C -1.36 2.29 3.15", "H 0.16 -1.19 3.20", "H -0.66 0.11 2.22", "H -1.10 -2.43 4.87", "H -2.56 -2.59 3.90", "H -2.65 -1.85 5.51", "H -3.51 0.24 4.87", "H -3.90 2.47 5.41", "H -4.21 3.09 3.78", "H -2.90 3.77 4.73", "H -1.05 1.79 2.22", "H -1.16 3.36 3.15"], "nearest_atoms_of_the_slab": ["W 0.00 0.00 0.00", "W -0.92 2.59 0.01", "O 1.46 0.85 1.18", "O 0.58 3.44 1.19", "O -4.95 3.41 1.20", "O -3.12 -1.75 1.19", "W -2.63 -0.10 0.04", "O 2.35 -1.75 1.21", "O -2.21 -4.33 1.20", "O -4.03 0.84 1.19", "O -0.38 6.00 1.20", "W -3.54 2.49 0.05", "W 1.95 2.49 0.04", "W 0.92 -2.57 0.00", "W 2.86 -0.10 0.05", "W -1.71 -2.68 0.04", "W -1.82 5.18 0.00"]}}, "as_the_other_functionals_relaxed_it": {"rev-vdW-DF2": {"lattice_longer_by_percent": 0.3, "distance_from_its_H_to_W_ang": 2.36}, "vdW-DF2": {"lattice_longer_by_percent": 2.7, "distance_from_its_H_to_W_ang": 2.62}}, "orbital_levels_from_the_vacuum_eV": {"about": "An empty level within 1.2 eV of the vacuum is left out.", "r²SCAN+rVV10": {"free_adsorbate": {"highest_filled": -4.58}}}, "runs_below": "They are those on the slab with its adsorbate, and any that ran out of memory. The references' had like inputs, and are left out with their warnings. The first steps were stopped after six on purpose, which the DFT code can call a failure.", "run_times": ["run in the DFT code that needed more memory, 10 runs: 68 to 475 s each on 8 vCPUs (AMD EPYC, Intel Xeon).", "relaxations with a learned potential, and not DFT (107 atoms): 56 s on one shared H100.", "search for poses with the learned potential PET-MAD-S 1.6.0 and D3, 2 runs (107 atoms): 1,240 to 1,813 s each on 16 vCPUs (AMD EPYC).", "r²SCAN+rVV10 first steps from several poses in the DFT code, 4 runs (107 atoms): 703 to 2,162 s each on 16 vCPUs (AMD EPYC, Intel Xeon).", "r²SCAN+rVV10 relaxation, 3 runs (107 atoms): 446 to 1,455 s each on 16 vCPUs (AMD EPYC, Intel Xeon).", "r²SCAN+rVV10 single point (107 atoms): 862 s on 32 vCPUs (Intel Xeon).", "r²SCAN+rVV10 single point (107 atoms): 410 s on 16 vCPUs (Intel Xeon).", "rev-vdW-DF2 relaxation (107 atoms): 2,420 s on 8 vCPUs (AMD EPYC).", "rev-vdW-DF2 single point (107 atoms): 88 s on 16 vCPUs (AMD EPYC).", "vdW-DF2 relaxation (107 atoms): 1,448 s on 16 vCPUs (Intel Xeon).", "vdW-DF2 single point (107 atoms): 90 s on 16 vCPUs (AMD EPYC)."]}